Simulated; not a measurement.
{"formula": "Mo4Fe3", "space_group": "P6/mmm", "property": "magnetic ground state among collinear orders", "method": {"name": "r²SCAN", "program": "dft", "known_error": "On metals of V to Ni other than oxides and halides in our tests, it told rightly whether a magnet has a net moment or is an antiferromagnet in 82 of 96, made strong magnets' net moments 14% too large on average, and gave moments to 13 of 22 that have no magnetic order. Its competing phases and elements may have used any of our builds. Put on one zero, their energies agreed within 0.13 meV per atom in nine of ten, but about one magnetic run in fifty ended in another state."}, "notes": ["The moments are spins alone, and a site's is that within a sphere whose radius is about 0.4 of its atom's shortest bond.", "A label such as Mo2 counts that element's sites, in the structure's order.", "r²SCAN puts the magnetic metals Cr, Fe and Co too low in energy beside many of their compounds, so one that has been made can seem unstable, most of all where that element is among its competing phases.", "Plain r²SCAN's moments in the antiferromagnetic metals that we tested were about right where the measured ones are large, but 1 to 2 μB too high where those are about 2 μB or less. Plain r²SCAN also gives moments, small or large, to many metals that have no magnetic order."], "caution": "Some of these results are doubtful; see the notes after them.", "structure": {"cell": {"a": 4.788, "c": 4.855}, "sites": [["Mo", "2c", "1/3", "2/3", 0], ["Mo", "2e", 0, 0, 0.2415], ["Fe", "3g", 0.5, 0, 0.5]], "relaxed_in": "r²SCAN", "starting_structure": "a calculated one from the Alexandria database"}, "values": {"magnetic_order": "antiferromagnetic", "kind_of_order_is_decided_in_this_method": true, "net_moment_μB_per_formula_unit": 0.0, "site_moments_μB": {"Mo2": [0.03, -0.03], "Fe": [2.38, -2.38]}, "list_of_orders": [{"order": "the ground state's order (spins opposed in none of the Fe–Fe pairs at 2.39 Å, none at 4.14 Å and all at 4.87 Å)", "energy_meV_per_magnetic_atom": -69}, {"order": "spins opposed in 1/3 of the Fe–Fe pairs at 2.39 Å, 2/3 at 4.14 Å and all at 4.87 Å", "energy_meV_per_magnetic_atom": -11.5}, {"order": "parallel spins", "energy_meV_per_magnetic_atom": 0}, {"order": "spins opposed in 1/3 of the Fe–Fe pairs at 2.39 Å, 2/3 at 4.14 Å and none at 4.87 Å", "energy_meV_per_magnetic_atom": 12.8}]}, "ground_state": {"method": "r²SCAN", "program": "dft", "energy_above_hull_meV_per_atom": 137}, "notes_on_the_results": {"notes": ["By their coarse meshes of k-points, the list's energies can be several meV off.", "Spins are parallel out to 4.79 Å, and opposed in all of the Fe–Fe pairs at 4.86 Å and in all at 5.41 Å. The spins form alternating (001) layers, 4.9 Å apart.", "This is the lowest state found from 14 collinear starts. The list's distances and energies, per Fe, are from rougher runs with fewer k-points, on the structure relaxed from parallel spins. With the two compared states relaxed and with the full k-points, this state lies 67 meV per Fe below parallel spins. The list leaves out further states, from +73 up."]}}